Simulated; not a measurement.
{"formula": "CrNb3S6", "space_group": "P6_322", "property": "electric field gradients and quadrupole couplings", "method": {"name": "r²SCAN", "program": "dft", "known_error": "In our tests on 74 crystals, none a known magnet or with a U, 83 quadrupole couplings lay typically 10% from the measured ones, but small ones can be far off, and in four salts with nearly degenerate d orbitals Fe's Mössbauer splittings were mostly 1.6 to 3 times too large."}, "notes": ["The gradients are for atoms at rest. Vzz is the tensor's principal value of largest size. A coupling is the size of eQVzz/h, for the isotope's tabulated quadrupole moment Q (Stone, IAEA, INDC(NDS)-0833, 2021). A site's number counts its element's sites in the structure's order.", "The gradients are those of the magnetic state, whose order, uneven filling of the orbitals or slight distortion can give a site a gradient or an asymmetry that the structure's symmetry forbids. Where it makes a site's atoms differ, the largest is given. An NQR line leaves out the hyperfine field of that order, which would split it.", "The remaining notes are on the crystal's structure and ground state.", "Without a U, r²SCAN can turn an insulating sulfide or selenide with moments into a metal, as r²SCAN did GaV₄S₈ in our tests, though most such metals had no gap in HSE06 either.", "r²SCAN can give a metal moments that are too large, or that the real one lacks, and can choose the wrong order."], "caution": "Some of these results are doubtful; see the notes after them.", "values": {"sites": {"Cr": {"Vzz_1e21_V_per_m2": -2.19, "asymmetry": 0.0, "isotope": "53Cr", "quadrupole_coupling_size_MHz": 7.94, "highest_NQR_line_MHz": 3.97}, "Nb1": {"Vzz_1e21_V_per_m2": -1.8, "asymmetry": 0.0, "Vzz_axis": "along c", "isotope": "93Nb", "quadrupole_coupling_size_MHz": 13.9, "highest_NQR_line_MHz": 2.32}, "Nb2": {"Vzz_1e21_V_per_m2": -3.38, "asymmetry": 0.0, "Vzz_axis": "along c", "isotope": "93Nb", "quadrupole_coupling_size_MHz": 26.1, "highest_NQR_line_MHz": 4.35}, "S": {"Vzz_1e21_V_per_m2": 3.64, "asymmetry": 0.22, "isotope": "33S", "quadrupole_coupling_size_MHz": 6.11, "highest_NQR_line_MHz": 3.08}}}, "structure": {"cell": {"a": 5.786, "c": 12.206}, "sites": [["Cr", "2c", "1/3", "2/3", 0.25], ["Nb", "2a", 0, 0, 0], ["Nb", "4f", "1/3", "2/3", 0.5036], ["S", "12i", 0.0035, 0.3349, 0.1288]], "relaxed_in": "r²SCAN", "starting_structure": "a calculated one from the Materials Project"}, "ground_state": {"method": "r²SCAN", "program": "dft", "energy_above_hull_meV_per_atom": 0, "magnetic_order": "ferromagnetic"}, "notes_on_the_results": {"notes": ["By Löwdin's projections, Nb1's d orbitals hold 4.21 electrons, and dxy + dx²−y² − (dxz + dyz)/2 − dz² is +0.13, with z along the axis of Vzz; Nb2's d orbitals hold 4.19 electrons, and dxy + dx²−y² − (dxz + dyz)/2 − dz² is +0.04, with z along the axis of Vzz. These counts move charge from anions to cations, so they compare only between sites with like neighbours, and to about 0.03 electron. A positive imbalance makes Vzz more positive, but uneven p orbitals, which aren't counted, often outweigh it.", "At Cr and S, a coarser mesh of k-points may change the gradient by up to a quarter, or by 0.04 × 10²¹ V/m² where it is small."]}, "run_times": {"this_property": ["r²SCAN single point with electric field gradients, 2 runs (20 atoms, spin-polarised): 39 s (324 k-points) and 70 s (726 k-points) on 16 vCPUs (AMD EPYC).", "r²SCAN single point (20 atoms, 324 k-points, spin-polarised): 33 s on 16 vCPUs (AMD EPYC).", "Together these used 38 vCPU-minutes."]}}